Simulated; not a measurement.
{"formula": "Dy2W3O12", "space_group": "C2/c", "property": "large polarons", "method": {"name": "r²SCAN, by Fröhlich's model and Feynman's solution of it, from the band masses, the Born charges and the vibrations at Γ", "program": "our DFT code", "known_error": "In our tests on six simple semiconductors and halides, the electrons' coupling lay within 20% of the value that follows from measurements in five (listed by Devreese, arXiv:cond-mat/0004497) and was half of it in CuCl (whose measured phonon we took from memory), and holes, edges of d or f bands and compounds of Pb, Bi or Po weren't tested; none of those tests used our PAW files with 4f in the core."}, "notes": ["Spin–orbit coupling is left out. Where an edge is made of the levels of W, other than s levels, it can change that carrier's mass severalfold, and the other values change with the mass.", "With 4f held in the core, the band edges are those of the other electrons, and the real crystal may have a 4f level between them.", "Masses are in electron masses, at the polar phonons' energy from each band edge, and α is the Fröhlich coupling. The model leaves out short-range forces, which can trap a carrier whatever its α.", "Here k is in the reciprocal vectors of the cell that is given.", "The remaining notes are on the crystal's structure and ground state.", "Dy is calculated as trivalent, with its 4f electrons held in the core, so their moment and levels are left out. Its PAW file is pslibrary's, regenerated with an added f projector that was set by agreement with VASP.", "The gap in r²SCAN is usually too narrow, but the 4f levels that are left out, above all Pr's and Tb's, can really lie inside a wide gap, and make the real one narrower still.", "The ground state's values with spin–orbit coupling are our DFT code's without it, plus the changes that VASP finds in r²SCAN, since our DFT code can't add it with our PAW files that hold 4f electrons in the core."], "structure": {"cell": {"a": 7.581, "b": 11.285, "c": 11.287, "beta": 109.21}, "sites": [["Dy", "8f", 0.1658, 0.1232, 0.0922], ["W", "4e", 0, 0.8684, 0.25], ["W", "8f", 0.1467, 0.3913, 0.5534], ["O", "8f", 0.0527, 0.2817, 0.441], ["O", "8f", 0.0613, 0.4625, 0.9217], ["O", "8f", 0.1339, 0.048, 0.458], ["O", "8f", 0.1296, 0.2086, 0.8931], ["O", "8f", 0.1692, 0.0404, 0.7203], ["O", "8f", 0.2239, 0.3172, 0.7017]], "relaxed_in": "r²SCAN", "starting_structure": "a calculated one from the Materials Project"}, "values": {"electron_frohlich_coupling": 4.25, "electron_polaron_binding_meV": 263, "electron_polaron_mass_m_e": 7.6, "hole_frohlich_coupling": 5.52, "hole_polaron_binding_meV": null, "hole_polaron_mass_m_e": null, "mean_longitudinal_polar_phonon_meV": 58}, "ground_state": {"method": "r²SCAN", "program": "our DFT code", "energy_above_hull_meV_per_atom": 0, "magnetic_order_without_4f_moments": "none"}, "notes_on_the_results": {"notes": ["ε∞ is 3.89 and ε₀ is 10.8, and 1/ε∞ − 1/ε₀, as a mean over directions, is 0.164. The longitudinal polar modes that screen most lie between 24 and 114 meV. One mean stands for them only roughly.", "Electrons, at Γ: the conductivity mass is 2.4, and α uses ⟨√m⟩² = 2.6. Summed over the polar modes, α is 4.25, and with a mean phonon of 58 meV the length √(ħ/2mω) is 5.0 Å. The polaron is bound by 263 meV, and its mass is 7.6. By direction and band, the masses run from about 1.7 to 5.3 or more, so one mass stands for them only roughly. So heavy a carrier, with so short a length, may really be a small polaron, which this model doesn't describe. Another valley at the zone-boundary point k = (0, 1, 0), 0.09 eV further from the gap, is left out.", "Holes, at a point near k = (0.22, 1, 0.11): the conductivity mass is 4.1, and α uses ⟨√m⟩² = 4.4. Summed over the polar modes, α is 5.52, and with a mean phonon of 58 meV the length √(ħ/2mω) is 3.9 Å. The polaron is bound by 354 meV, and its mass is 27. The polaron's binding and mass count as no value, since so strongly coupled a carrier may well trap itself and hop, which a large polaron's model doesn't describe. Another valley at Γ, 0.07 eV further from the gap, is left out."]}, "run_times": {"this_property": ["Our DFT code, r²SCAN DFPT Γ-point phonons, permittivity and Born charges with their ground state (34 atoms, 24 k-points): 23 min on 16 vCPUs (AMD EPYC).", "Our DFT code, r²SCAN single point with band energies, 6 runs (34 atoms, 24 k-points): from 7 s (bands at 5 k-points) to 39 s (bands at 196 k-points) on 16 vCPUs, summing to 99 s.", "Together these used 6.6 vCPU-hours."]}}